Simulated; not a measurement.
{"formula": "Ba3Bi5", "space_group": "Fdd2", "property": "relaxed structure and formation energy", "method": {"name": "r²SCAN+rVV10", "program": "dft"}, "notes": ["A learned potential took the relaxation's first steps, and DFT finished it. No distortion of lower symmetry was looked for, except any that an order of spins or orbitals brings, so the crystal may be unstable against one.", "The values with spin–orbit coupling rest on a further run, with no atom moved. All the others leave it out.", "The hull is built from a list of measured and predicted phases of these elements, in the same method. Most of those were relaxed by a learned potential and then loosely by DFT, which in a few left the potential's cell as it was.", "Without spin–orbit coupling, which lowers free atoms of Tl, Pb, Bi and Po, the cohesive energy is too high.", "The states at the Fermi level are averaged over about 0.1 eV.", "A label such as Ba1 counts that element's sites, in the structure's order.", "The formation energy is relative to bcc Ba and rhombohedral Bi.", "Our list of phases has no other structure of this formula, so none was compared."], "structure": {"cell": {"a": 7.11, "b": 21.784, "c": 15.981}, "sites": [["Ba", "8a", 0, 0, 0], ["Ba", "16b", 0.0331, 0.1673, 0.5124], ["Bi", "8a", 0, 0, 0.4416], ["Bi", "16b", 0.0274, 0.1598, 0.0887], ["Bi", "16b", 0.0893, 0.1948, 0.9025]], "relaxed_in": "r²SCAN+rVV10", "before_relaxation": {"source": "a calculated one from the Alexandria database", "space_group": "Fdd2", "cell": {"a": 7.201, "b": 21.958, "c": 16.226}, "sites": [["Ba", "8a", 0, 0, 0], ["Ba", "16b", 0.0327, 0.1683, 0.5125], ["Bi", "8a", 0, 0, 0.4468], ["Bi", "16b", 0.0259, 0.1608, 0.0889], ["Bi", "16b", 0.0886, 0.1941, 0.901]]}}, "values": {"formation_energy_eV_per_atom": -0.899, "energy_above_hull_meV_per_atom": 2, "cohesive_energy_eV_per_atom": 3.33, "band_gap_eV": 0.0, "states_at_fermi_level_per_eV_per_atom": 0.38, "unenhanced_sommerfeld_coefficient_mJ_per_K2_per_mol_of_atoms": 0.91, "density_g_per_cm3": 7.82, "volume_Å3_per_atom": 38.68, "magnetic_order": "none", "formation_energy_with_spin_orbit_eV_per_atom": -0.904, "band_gap_with_spin_orbit_eV": 0.0, "states_at_fermi_level_with_spin_orbit_per_eV_per_atom": 0.44, "dimensions_of_bonding": 3, "is_polar": true, "nearest_neighbours_Å": {"Bi–Bi": 3.1, "Ba–Bi": 3.59}, "neighbours": {"Ba1": "8 Bi at 3.61 to 3.76 Å", "Ba2": "9 Bi at 3.59 to 3.98 Å [1 more Bi at 4.37 Å]", "Bi1": "2 Bi at 3.23 Å (119° apart) and 6 Ba (2 at 3.68, 2 at 3.72 and 2 at 3.82 Å) [2 more Bi at 3.76 Å]", "Bi2": "3 Bi (1 at 3.10, 1 at 3.23 and 1 at 3.34 Å) and 6 Ba at 3.61 to 3.98 Å", "Bi3": "3 Bi (1 at 3.10, 1 at 3.32 and 1 at 3.34 Å) and 4 Ba (2 at 3.59, 1 at 3.63 and 1 at 3.66 Å) [1 more Ba at 4.37 Å]"}, "lowest_mixture_of_other_formulas": [{"formula": "Ba2Bi3", "space_group": "Immm", "share_of_atoms": 0.625, "formation_energy_eV_per_atom": -0.952, "structure_is_from": "the Materials Project"}, {"formula": "BaBi2", "space_group": "P2_1/m", "share_of_atoms": 0.375, "formation_energy_eV_per_atom": -0.817, "structure_is_by_analogy": true}], "energy_above_that_mixture_meV_per_atom": 2}, "notes_on_the_results": {"notes": ["The relaxed crystal is itself among the listed phases, one from Alexandria.", "No moments survive from a start with parallel spins."], "on_the_method": {"known_error": "On compounds with a large volume per atom in our tests, it missed measured formation enthalpies by 0.06 eV per atom and volumes by 1.7% on average. Its competing phases and elements may have used any of our builds. Put on one zero, their energies agreed within 0.13 meV per atom in nine of ten, but about one magnetic run in fifty ended in another state."}}, "run_times": {"relaxation_and_ground_state": ["The learned potential PET-MAD, first guess at the structure, which DFT may not use (16 atoms): 17 s on 4 vCPUs (AMD EPYC).", "r²SCAN+rVV10 single point, 3 runs (16 atoms): from 24 s (75 k-points, light settings) to 56 s (75 k-points, spin-polarised, light settings) on 4 vCPUs, summing to 1.9 min.", "r²SCAN+rVV10 relaxation (16 atoms, 81 k-points, 7 steps): 1.8 min on 4 vCPUs (AMD EPYC).", "r²SCAN+rVV10 relaxation (16 atoms, 192 k-points, 5 steps): 47 s on 16 vCPUs (AMD EPYC).", "r²SCAN+rVV10 single point with band energies (16 atoms, 81 k-points, bands at 95 k-points): 3.1 min on 4 vCPUs (Intel Xeon 6975P-C).", "r²SCAN+rVV10 single point with density of states (16 atoms, 45 k-points, 360-point k-mesh for the density of states): 4 s on one H100 GPU.", "r²SCAN+rVV10+SOC single point with density of states (16 atoms, 45 k-points, 360-point k-mesh for the density of states): 6 s on one H100 GPU.", "Together these used 41 vCPU-minutes and 11 s of an H100."]}}